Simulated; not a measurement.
{"formula": "RbAgO", "space_group": "I4/mmm", "property": "electric field gradients and quadrupole couplings", "method": {"name": "r²SCAN", "program": "dft", "known_error": "In our tests on 74 crystals, 83 quadrupole couplings of various elements lay typically 10% from the measured ones, and within 25% four times in five, though small ones can be far off."}, "notes": ["The gradients are for atoms at rest. Vzz is the tensor's principal value of largest size. A coupling is the size of eQVzz/h, for the isotope's tabulated quadrupole moment Q (Stone, IAEA, INDC(NDS)-0833, 2021).", "The remaining notes are on the crystal's structure and ground state.", "r²SCAN puts Cu's and Ag's filled d levels too high, so such a compound's gap is typically 0.8 to 1.5 eV too narrow, and can close."], "caution": "Some of these results are doubtful; see the notes after them.", "structure": {"cell": {"a": 10.043, "c": 5.794}, "sites": [["Rb", "8i", 0.3144, 0, 0], ["Ag", "8h", 0.3549, 0.3549, 0], ["O", "8j", 0.2111, 0.5, 0]], "relaxed_in": "r²SCAN", "starting_structure": "a measured one from the Crystallography Open Database"}, "values": {"sites": {"Rb": {"Vzz_1e21_V_per_m2": -5.91, "asymmetry": 1.0, "isotope": "87Rb", "quadrupole_coupling_size_MHz": 19.1, "highest_NQR_line_MHz": 11.0}, "Ag": {"Vzz_1e21_V_per_m2": -22.6, "asymmetry": 0.14}, "O": {"Vzz_1e21_V_per_m2": -8.6, "asymmetry": 0.06, "isotope": "17O", "quadrupole_coupling_size_MHz": 5.32, "highest_NQR_line_MHz": 1.6}}}, "ground_state": {"method": "r²SCAN", "program": "dft", "energy_above_hull_meV_per_atom": 0, "magnetic_order": "none"}, "notes_on_the_results": {"notes": ["Where the asymmetry is near 1, Vzz's sign and axis say little."]}, "run_times": {"this_property": ["r²SCAN single point with electric field gradients (12 atoms, 160 k-points): 16 s on 4 vCPUs (AMD EPYC)."]}}